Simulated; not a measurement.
{"title": "First ligand exchange, on β-Si₃N₄(0001) with 6.0 NH₂ and 6.0 NH per nm²: SiMe₂(NMe₂)₂ binds at N–H and loses Me as CH₄", "sort": "first ligand exchange", "process": "Steps of this sort occur in an inhibitor's adsorption for area-selective deposition. These molecules and this surface are one of many combinations that were calculated for comparison, and need not be a working process.", "equation": "N–H* + SiMe₂(NMe₂)₂ → N–SiMe(NMe₂)₂* + CH₄", "notation": "A star marks what is bound to the surface. Me is methyl and NMe₂ is dimethylamido.", "surface": "β-Si₃N₄(0001) with 6.0 NH₂ and 6.0 NH per nm²", "molecules": ["SiMe₂(NMe₂)₂, bis(dimethylamino)dimethylsilane", "CH₄, methane"], "series": [{"series": "on several surfaces: SiMe₂(NMe₂)₂ binds at X–H and loses Me as CH₄", "what_changes": "the surface", "here": "β-Si₃N₄(0001) with 6.0 NH₂ and 6.0 NH per nm²"}, {"series": "on β-Si₃N₄(0001) with 6.0 NH₂ and 6.0 NH per nm²: a precursor of Si binds at N–H and loses Me as CH₄", "what_changes": "the rest of the precursor", "here": "SiMe₂(NMe₂)₂"}, {"series": "on β-Si₃N₄(0001) with 6.0 NH₂ and 6.0 NH per nm²: SiMe₂(NMe₂)₂ binds at N–H and loses L as HL", "what_changes": "which ligand L reacts", "here": "Me"}], "method": {"slab": "The slab was cut from the bulk crystal, with five atomic planes. Its lowest layers are held at the bulk's places, and their cut bonds are capped with H. Its top was annealed with the learned potential PET-MAD-S 1.6, and r²SCAN+rVV10 then chose among several forms. The cell has r²SCAN+rVV10's own lattice constants. The crystal's own narrow channels run straight through the slab, to its held back. For this record DFT relaxed all but the 60 held atoms of the slab's 159 (Si₄₅N₆₉H₄₅), in a periodic cell of 13.16 by 13.16 Å at 120° (1.50 nm²) that is 27.5 Å high.", "dft": "Plane-wave PAW DFT in our DFT code, with a cutoff of 510 eV (around which the plane waves fade out), the Γ point alone, Gaussian smearing of 0.01 eV and a dipole correction. Each gas is one molecule in a box, at the same cutoff. Structures were converged on r²SCAN+rVV10's own forces, to 0.03 eV/Å unless a doubt says otherwise, by our optimiser, in which a learned potential only chooses the next point. Each energy is then a single point with a search for lower electronic states, magnetic ones included. The values in HSE06-D3(BJ), rev-vdW-DF2, RPBE and ωB97M-V are such single points on r²SCAN+rVV10's structures, and not those methods' own minima or saddles. RPBE has no dispersion term, so can put a state that dispersion binds, as it does a large adsorbed molecule, far too high.", "search": "Paths were searched with the potential PET-MAD (PET-MAD-S 1.6, learned from r²SCAN without spin), with D3(BJ) added. From 8 choices of reacting atoms it relaxed 214 poses with the bonds half made, tried to climb from 32 of them to saddles, and drove the bonds from 20 other starts, and found 27 paths, repeats included. The choices were of these sorts: at an NH₂ bonded to one Si, with that group's own hydrogen; at an NH bonded to two Si, with that group's own hydrogen; at an NH₂ bonded to one Si, whose proton is passed on by an NH bonded to two Si; at an NH bonded to two Si, whose proton is passed on by an NH₂ bonded to one Si. A second learned potential made 180 further searches for saddles and relaxed 200 poses of the adsorbed gas. 9 of the lowest paths were then tried in DFT. The record gives one that runs downhill from the gas if there is one, and otherwise the lowest, preferring those without side reactions. Each saddle has a negative curvature in DFT, and was followed down on both sides. A lower path, or another reaction altogether, may exist. Any barrier between the gas and the path's start wasn't searched for in DFT.", "clusters": "A value “on a cluster” is the slab's in ωB97M-V, plus the named method's less ωB97M-V's on C6H23N3Si2, which is cut from each structure around the reacting atoms, with H on its 3 cut bonds. A gas is its own cluster. Those runs are our DFT code's, all-electron and scalar-relativistic, with the functionals in x2c-TZVPPall with added diffuse functions, and with no counterpoise correction. CCSD(T) is on restricted Hartree–Fock orbitals, with a frozen core and frozen natural orbitals, in x2c-TZVPPall, and MP2 adds the step to x2c-QZVPPall with diffuse functions, without extrapolating. Whatever the cluster leaves out, such as most of a molecule's binding by dispersion, stays the hybrid's. As a test of the cut, the change from r²SCAN+rVV10 to ωB97M-V in the barrier differs by 0.08 eV between cluster and slab, or 3% of that value.", "zero_point_terms": "They are harmonic, from the vibrations of 15 atoms at and around the reacting bonds, with all the others held. Each is for r²SCAN+rVV10's own states, and needn't suit a method whose value is between others. None is given for a value whose free molecule isn't wholly among those atoms.", "warnings": "The optimiser's points go through the program's interface for dynamics, which can warn of a trajectory's energy whenever the search jumps to an unrelated structure. A real change of electronic state at a given structure shows against its single point, and is then listed as a doubt."}, "known_errors": ["This sort of step missed our check against measurements. Against 4 measured apparent activation energies, of silanes with silica's OH and of water with Al–CH₃, with zero-point terms added, r²SCAN+rVV10 was off by 0.27 eV on average (31% of their mean size), and too low in 2. On the same structures the error was 0.26 eV (30%) in HSE06-D3(BJ), 0.28 eV (33%) in rev-vdW-DF2, 0.48 eV (56%) in RPBE. Of 5 differences over 0.3 eV between those cases, r²SCAN+rVV10 had the right sign in 3, and was off by 0.45 eV (55%) on average. One reference was measured in supercritical CO₂, and one is our slope through two measured rates. No barrier of a metal precursor, or on a nitride, was checked. As a rough test of energies, one molecule's ligand exchanges in r²SCAN+rVV10 released this share of a whole cycle's measured heat, which includes the film's condensation: 72% for Al₂O₃.", "In 97 random steps of this kind, searched with one potential, a second search with twice the tries found a path more than 0.1 eV lower, or one with no barrier, in 16, where barriers averaged 0.9 eV. Three slower ones hadn't ended, and neither search can find a mechanism that wasn't among its routes.", "On our structures, mostly of non-metals, VASP's single points repeated 133 of r²SCAN+rVV10's barriers to 0.008 eV on average (1% of their mean size), and 159 reaction energies to 0.012 eV (1%). A finer k-mesh moved such values by under 0.01 eV on average (under 1%), and by 0.17 eV at most.", "Energies are electronic ones, extrapolated to no smearing, with no zero-point, thermal or entropy terms and no spin–orbit coupling. They hold for this slab and coverage, and the slab's size wasn't varied for this case."], "reacting_bonds": {"site_and_mechanism": "at an NH₂ bonded to one Si, with that group's own hydrogen", "bonds_to_form": ["H137–C161", "Si160–N134"], "bonds_to_break": ["N134–H137", "Si160–C161"]}, "outcome": "One saddle was found on the path.", "values": [{"quantity": "barrier", "definition": "The energy of the saddle less that of the adsorbed complex. The path itself starts 0.09 eV above the latter, and no barrier between those two was calculated.", "eV": {"r²SCAN+rVV10": 2.66, "CCSD(T) on a cluster": 2.71, "HSE06-D3(BJ)": 2.65, "rev-vdW-DF2": 2.7, "RPBE": 3.4, "ωB97M-V": 2.71}, "agreement": "The slab's 4 methods with dispersion span 0.06 eV, or 2% of r²SCAN+rVV10's value.", "zero_point_term_to_add_eV": {"r²SCAN+rVV10": -0.09}}, {"quantity": "saddle's energy from the gas", "definition": "The energy of the saddle less that of the reactants apart. It's negative where the saddle lies below the gas's level.", "eV": {"r²SCAN+rVV10": 2.06, "CCSD(T) on a cluster": 2.07, "HSE06-D3(BJ)": 2.0, "rev-vdW-DF2": 2.16, "RPBE": 3.72, "ωB97M-V": 2.06}, "agreement": "The slab's 4 methods with dispersion agree on the sign, and span 0.16 eV, or 8% of r²SCAN+rVV10's value. RPBE, without dispersion, has the same sign as r²SCAN+rVV10."}, {"quantity": "reverse barrier", "definition": "The energy of the saddle less that of the path's end.", "eV": {"r²SCAN+rVV10": 3.39, "CCSD(T) on a cluster": 3.51, "HSE06-D3(BJ)": 3.38, "rev-vdW-DF2": 3.32, "RPBE": 3.51, "ωB97M-V": 3.46}, "agreement": "The slab's 4 methods with dispersion span 0.14 eV, or 4% of r²SCAN+rVV10's value.", "zero_point_term_to_add_eV": {"r²SCAN+rVV10": -0.06}}, {"quantity": "largest rise", "definition": "Each method's own largest rise from one state to a later one, between the reactants and the products, among the states that it calculated. In r²SCAN+rVV10 it's from the adsorbed complex to the saddle.", "eV": {"r²SCAN+rVV10": 2.66, "CCSD(T) on a cluster": 2.71, "HSE06-D3(BJ)": 2.65, "rev-vdW-DF2": 2.7, "RPBE": 3.72, "ωB97M-V": 2.71}, "agreement": "The slab's 4 methods with dispersion span 0.06 eV, or 2% of r²SCAN+rVV10's value.", "zero_point_term_to_add_eV": {"r²SCAN+rVV10": -0.09}}, {"quantity": "adsorption energy", "definition": "The energy of the adsorbed complex less that of the reactants apart. It's negative where the gas binds, before it reacts. Only places near the reacting sites were searched.", "eV": {"r²SCAN+rVV10": -0.6, "CCSD(T) on a cluster": -0.64, "HSE06-D3(BJ)": -0.65, "rev-vdW-DF2": -0.53, "RPBE": 0.31, "ωB97M-V": -0.64}, "agreement": "The slab's 4 methods with dispersion agree on the sign, and span 0.12 eV, or 20% of r²SCAN+rVV10's value. RPBE, without dispersion, has the opposite sign to r²SCAN+rVV10."}, {"quantity": "reaction energy", "definition": "The energy of the products apart less that of the reactants apart. It's negative where the step releases energy. The surface after was relaxed from this path's end, and may not be in its lowest form.", "eV": {"r²SCAN+rVV10": -1.12, "CCSD(T) on a cluster": -1.21, "HSE06-D3(BJ)": -1.18, "rev-vdW-DF2": -0.98, "RPBE": 0.07, "ωB97M-V": -1.17}, "agreement": "The slab's 4 methods with dispersion agree on the sign, and span 0.20 eV, or 18% of r²SCAN+rVV10's value. RPBE, without dispersion, has the opposite sign to r²SCAN+rVV10."}, {"quantity": "reaction energy before anything leaves", "definition": "The energy of the path's end less that of the reactants apart.", "eV": {"r²SCAN+rVV10": -1.33, "CCSD(T) on a cluster": -1.44, "HSE06-D3(BJ)": -1.38, "rev-vdW-DF2": -1.16, "RPBE": 0.21, "ωB97M-V": -1.4}, "agreement": "The slab's 4 methods with dispersion agree on the sign, and span 0.24 eV, or 18% of r²SCAN+rVV10's value. RPBE, without dispersion, has the opposite sign to r²SCAN+rVV10."}, {"quantity": "desorption energy of what leaves", "definition": "The energy of the products apart less that of the path's end. It includes the surface's relaxation afterwards, and no barrier to it was searched for.", "eV": {"r²SCAN+rVV10": 0.21, "CCSD(T) on a cluster": 0.23, "HSE06-D3(BJ)": 0.21, "rev-vdW-DF2": 0.18, "RPBE": -0.14, "ωB97M-V": 0.22}, "agreement": "The slab's 4 methods with dispersion agree on the sign, and span 0.04 eV, or 19% of r²SCAN+rVV10's value. RPBE, without dispersion, has the opposite sign to r²SCAN+rVV10.", "zero_point_term_to_add_eV": {"r²SCAN+rVV10": -0.04}}], "rate_constants": {"about": "log₁₀ of rates in s⁻¹ over one saddle at one site, by harmonic transition-state theory. Each takes its method's energies, and r²SCAN+rVV10's quantum vibrations of the atoms that the zero-point terms cover, with those under 50 cm⁻¹ raised to that. The spread is that of the methods with dispersion. It isn't the whole error, since tunnelling, other paths, anharmonic motion and the other atoms' entropy are left out. None is given where a barrier is too low for the theory, or from a molecule that the method binds by under 3kT. They haven't been checked against measurements, and aren't rates of growth or etching.", "tables": [{"of": "From the adsorbed complex over the saddle. The molecule can desorb instead, so this doesn't rank gases by how readily they react.", "rates": [{"celsius": 100, "log10_per_second": {"r²SCAN+rVV10": -22.9, "CCSD(T) on a cluster": -23.6, "HSE06-D3(BJ)": -22.7, "rev-vdW-DF2": -23.3, "RPBE": null, "ωB97M-V": -23.5}, "spread_in_decades": 0.9}, {"celsius": 200, "log10_per_second": {"r²SCAN+rVV10": -15.5, "CCSD(T) on a cluster": -16.1, "HSE06-D3(BJ)": -15.4, "rev-vdW-DF2": -15.9, "RPBE": null, "ωB97M-V": -16.0}, "spread_in_decades": 0.7}, {"celsius": 300, "log10_per_second": {"r²SCAN+rVV10": -10.8, "CCSD(T) on a cluster": -11.2, "HSE06-D3(BJ)": -10.7, "rev-vdW-DF2": -11.1, "RPBE": null, "ωB97M-V": -11.2}, "spread_in_decades": 0.5}, {"celsius": 400, "log10_per_second": {"r²SCAN+rVV10": -7.4, "CCSD(T) on a cluster": -7.8, "HSE06-D3(BJ)": -7.3, "rev-vdW-DF2": -7.7, "RPBE": null, "ωB97M-V": -7.8}, "spread_in_decades": 0.5}]}, {"of": "Backwards from the path's end over the saddle. The molecule can desorb instead, so this doesn't rank gases by how readily they react.", "rates": [{"celsius": 100, "log10_per_second": {"r²SCAN+rVV10": -34.1, "CCSD(T) on a cluster": -35.8, "HSE06-D3(BJ)": -34.1, "rev-vdW-DF2": -33.3, "RPBE": null, "ωB97M-V": -35.2}, "spread_in_decades": 2.5}, {"celsius": 200, "log10_per_second": {"r²SCAN+rVV10": -24.7, "CCSD(T) on a cluster": -26.1, "HSE06-D3(BJ)": -24.7, "rev-vdW-DF2": -24.1, "RPBE": null, "ωB97M-V": -25.6}, "spread_in_decades": 2.0}, {"celsius": 300, "log10_per_second": {"r²SCAN+rVV10": -18.6, "CCSD(T) on a cluster": -19.7, "HSE06-D3(BJ)": -18.6, "rev-vdW-DF2": null, "RPBE": null, "ωB97M-V": -19.3}}, {"celsius": 400, "log10_per_second": {"r²SCAN+rVV10": null, "CCSD(T) on a cluster": -15.3, "HSE06-D3(BJ)": null, "rev-vdW-DF2": null, "RPBE": null, "ωB97M-V": -14.9}}]}]}, "notes": ["A separate search over sites and conformers found no product of this equation alone that lies more than 0.05 eV below this path's."], "states": {"about": "All of these are r²SCAN+rVV10's, unless a key names another method. An atom's number is its place in the cell, and a bonded neighbour is any atom within about 1.3 times the sum of the covalent radii, which at a saddle can be a mere contact. Energies count from the surface before the step, with any arriving gas far away. An imaginary wavenumber is from DFT's curvature along a direction that the optimiser's model gave, so its size is a lower limit. Stiff vibrations are the harmonic ones above 1300 cm⁻¹, of the atoms around the reacting bonds alone. A slab's gap and edges are those of the whole thin slab at its k-points, surface states and underside included, so they aren't the material's own. Where a molecule has no bound empty level, its LUMO is a state of its box. The dipole is the whole cell's, and is positive where its positive end is on top.", "in_order": [{"state": "the surface before the step", "is": "a minimum", "lengths_Å": {"N134–H137": 1.01}, "stiff_vibrations_per_cm": [1536, 3524, 3625], "bonded_neighbours_Å": {"N134": "H140 1.01, H137 1.01, Si86 1.73", "H137": "N134 1.01"}, "bader_charges_e": {"N134": -1.57, "H137": 0.36}, "gap_eV": {"r²SCAN+rVV10": 3.73, "HSE06-D3(BJ)": 4.21}, "band_edges_from_the_vacuum_eV": {"r²SCAN+rVV10": {"highest_filled": -4.25, "lowest_empty": -0.52}, "HSE06-D3(BJ)": {"highest_filled": -4.84, "lowest_empty": -0.63}}, "dipole_e_Å": 0.76}, {"state": "the arriving gas", "is": "a molecule of SiC₆H₁₈N₂", "lengths_Å": {"Si160–C161": 1.87}, "bonded_neighbours_Å": {"Si160": "N170 1.72, N179 1.72, C161 1.87, C165 1.87", "C161": "H164 1.09, H162 1.09, H163 1.09, Si160 1.87"}, "bader_charges_e": {"Si160": 3.08, "C161": -0.73}, "homo_lumo_gap_eV": {"r²SCAN+rVV10": 4.71, "HSE06-D3(BJ)": 5.07}}, {"state": "the adsorbed complex", "is": "a minimum off the path, the lowest that was found with the gas whole, which may lie at another site", "energy_eV": -0.6, "lengths_Å": {"Si160–C161": 1.87, "N179–H137": 2.16, "H184–H155": 2.12}, "bonded_neighbours_Å": {"H137": "N134 1.02", "H155": "N152 1.01", "Si160": "N170 1.72, N179 1.74, C165 1.87, C161 1.87", "C161": "H164 1.09, H163 1.09, H162 1.09, Si160 1.87", "N179": "C180 1.45, C178 1.45, Si160 1.74", "H184": "C180 1.10"}, "bader_charges_e": {"H137": 0.41, "H155": 0.35, "Si160": 3.08, "C161": -0.73, "N179": -1.5, "H184": -0.03, "sum over the atoms from the gas": 0.01}, "gap_eV": {"r²SCAN+rVV10": 3.57, "HSE06-D3(BJ)": 4.03}, "dipole_e_Å": 0.83}, {"state": "the path's start", "is": "a minimum", "energy_eV": -0.51, "lengths_Å": {"H137–C161": 3.04, "Si160–N134": 4.41, "N134–H137": 1.01, "Si160–C161": 1.87}}, {"state": "the saddle", "is": "a saddle", "energy_eV": 2.06, "lengths_Å": {"H137–C161": 1.65, "Si160–N134": 1.9, "N134–H137": 1.11, "Si160–C161": 2.58}, "angles_deg": {"N134–H137–C161": 155, "Si160–C161–H137": 52, "H137–N134–Si160": 81, "C161–Si160–N134": 72}, "imaginary_wavenumber_per_cm": 575, "bonded_neighbours_Å": {"N134": "H140 1.03, H137 1.11, Si86 1.80, Si160 1.90", "H137": "N134 1.11", "Si160": "N179 1.74, N170 1.74, N134 1.90, C165 1.90", "C161": "H163 1.09, H164 1.09, H162 1.10"}, "bader_charges_e": {"N134": -1.82, "H137": 0.46, "Si160": 3.08, "C161": -0.43}, "gap_eV": {"r²SCAN+rVV10": 3.45, "HSE06-D3(BJ)": 3.92}, "dipole_e_Å": 0.35}, {"state": "the path's end", "is": "a minimum", "energy_eV": -1.33, "lengths_Å": {"H137–C161": 1.09, "Si160–N134": 1.72, "N134–H137": 4.11, "Si160–C161": 4.89}, "bonded_neighbours_Å": {"N134": "H140 1.02, Si160 1.72, Si86 1.74", "H137": "C161 1.09", "Si160": "N134 1.72, N170 1.74, N179 1.74, C165 1.87", "C161": "H137 1.09, H162 1.09, H164 1.09, H163 1.09"}, "bader_charges_e": {"N134": -2.04, "H137": 0.03, "Si160": 3.15, "C161": 0.0}, "gap_eV": {"r²SCAN+rVV10": 3.74, "HSE06-D3(BJ)": 4.22}, "dipole_e_Å": 0.66}, {"state": "the surface after the step", "is": "a minimum", "lengths_Å": {"Si160–N134": 1.72}, "stiff_vibrations_per_cm": [1460, 1467, 3012, 3082, 3099, 3361], "bonded_neighbours_Å": {"N134": "H140 1.02, Si160 1.72, Si86 1.74", "Si160": "N134 1.72, N179 1.74, N170 1.74, C165 1.87"}, "bader_charges_e": {"N134": -2.04, "Si160": 3.15}, "gap_eV": {"r²SCAN+rVV10": 3.76, "HSE06-D3(BJ)": 4.24}, "band_edges_from_the_vacuum_eV": {"r²SCAN+rVV10": {"highest_filled": -4.37, "lowest_empty": -0.62}, "HSE06-D3(BJ)": {"highest_filled": -4.96, "lowest_empty": -0.72}}, "dipole_e_Å": 0.66}, {"state": "the leaving gas", "is": "a molecule of CH₄", "lengths_Å": {"H137–C161": 1.09}, "bonded_neighbours_Å": {"H137": "C161 1.09", "C161": "H162 1.09, H164 1.09, H137 1.09, H163 1.09"}, "bader_charges_e": {"H137": -0.01, "C161": 0.02}, "homo_lumo_gap_eV": {"r²SCAN+rVV10": 9.74, "HSE06-D3(BJ)": 10.18}}]}, "structures": {"about": "Positions in Å of the reacting groups and the atoms that hold them, with the vacuum along +z. The slab is periodic in its plane, so two bonded atoms may be printed a cell apart. The minima and saddles are r²SCAN+rVV10's.", "the path's start": "Si86 1.54 9.81 13.02; N134 2.09 8.96 14.42; H137 2.01 9.48 15.28; H140 1.78 8.01 14.54; Si160 3.34 11.14 18.05; C161 4.39 9.92 17.12; H162 4.18 8.89 17.41; H163 4.19 9.99 16.05; H164 5.46 10.09 17.27; C165 1.53 10.73 17.83; H166 0.89 11.32 18.49; H167 1.37 9.68 18.09; H168 1.16 10.87 16.81; C169 4.90 13.35 17.55; N170 3.58 12.75 17.45; C171 2.55 13.74 17.26; H172 5.00 13.98 18.45; H173 5.68 12.58 17.59; H174 5.09 13.98 16.67; H175 2.55 14.50 18.06; H176 1.56 13.28 17.25; H177 2.69 14.27 16.31; C178 3.31 12.09 20.62; N179 3.84 11.09 19.71; C180 4.28 9.90 20.39; H181 3.03 12.99 20.08; H182 4.06 12.36 21.37; H183 2.42 11.73 21.17; H184 4.70 9.19 19.68; H185 3.47 9.39 20.93; H186 5.06 10.14 21.12", "the saddle": "Si86 1.51 9.84 13.03; N134 1.85 8.88 14.51; H137 2.90 8.59 14.75; H140 1.41 7.97 14.36; Si160 1.84 9.20 16.39; C161 4.16 8.27 15.76; H162 4.49 7.66 14.90; H163 4.80 9.16 15.81; H164 4.39 7.66 16.63; C165 0.10 9.94 16.53; H166 -0.08 10.44 17.49; H167 -0.62 9.12 16.47; H168 -0.15 10.66 15.76; C169 3.93 10.20 17.99; N170 2.78 10.45 17.15; C171 2.28 11.79 17.39; H172 3.72 10.54 19.02; H173 4.17 9.14 18.04; H174 4.83 10.73 17.64; H175 1.92 11.91 18.42; H176 1.45 12.03 16.73; H177 3.07 12.53 17.24; C178 0.93 7.73 18.52; N179 1.60 7.69 17.23; C180 2.19 6.41 17.00; H181 0.54 8.73 18.74; H182 1.61 7.45 19.33; H183 0.08 7.03 18.55; H184 2.59 6.33 15.99; H185 1.44 5.62 17.14; H186 3.02 6.18 17.70", "the path's end": "Si86 1.53 9.82 13.05; N134 2.03 8.96 14.48; H137 4.96 7.01 16.60; H140 1.94 7.96 14.30; Si160 1.94 9.38 16.15; C161 5.85 6.61 17.09; H162 6.51 6.17 16.35; H163 6.36 7.41 17.62; H164 5.55 5.84 17.81; C165 0.23 9.92 16.68; H166 0.20 10.21 17.73; H167 -0.43 9.05 16.58; H168 -0.21 10.73 16.09; C169 4.45 10.23 16.80; N170 3.06 10.62 16.63; C171 2.70 11.74 17.47; H172 4.68 9.95 17.84; H173 4.68 9.37 16.17; H174 5.13 11.05 16.52; H175 2.85 11.54 18.54; H176 1.66 12.02 17.33; H177 3.32 12.62 17.23; C178 2.49 8.13 18.50; N179 2.40 7.97 17.06; C180 2.04 6.62 16.71; H181 2.71 9.17 18.76; H182 3.30 7.51 18.90; H183 1.56 7.84 19.01; H184 2.06 6.48 15.63; H185 1.05 6.33 17.08; H186 2.77 5.92 17.14"}, "run_times": ["search for the step's paths with the learned potential PET-MAD and D3(BJ) (186 atoms): 9,412 s on 16 vCPUs (AMD EPYC).", "first guesses at the step's saddles with the learned potential PET-MAD and D3(BJ) (186 atoms): 787 s on 16 vCPUs (AMD EPYC).", "searches for saddles and their ends with a learned potential, and not DFT, 3 runs (186 atoms): 44 to 492 s each on one shared H100.", "turning groups about their bonds, with no energies: 4 s on 4 vCPUs (AMD EPYC).", "relaxations with a learned potential, and not DFT, 2 runs (181 to 186 atoms): 47 to 49 s each on one shared H100.", "checks of the proposed structures with the learned potential PET-MAD and D3(BJ), 2 runs (186 atoms): 46 to 142 s each on 8 vCPUs (Intel Xeon).", "r²SCAN+rVV10 relaxation in our DFT code, with the learned potential PET-MAD choosing the steps, 10 runs (159 to 186 atoms): 34 to 148 s each on 16 vCPUs (AMD EPYC).", "r²SCAN+rVV10 single point in our DFT code, with a search for lower electronic states, 13 runs (159 to 186 atoms): 48 to 111 s each on 16 vCPUs (AMD EPYC, Intel Xeon).", "r²SCAN+rVV10 relaxation of a molecule in our DFT code, with the learned potential PET-MAD choosing the steps, 3 runs (5 to 27 atoms): 19 to 36 s each on 8 vCPUs (AMD EPYC).", "r²SCAN+rVV10 single point of a molecule in our DFT code, with a search for lower electronic states, 3 runs (5 to 27 atoms): 20 to 38 s each on 8 vCPUs (AMD EPYC).", "r²SCAN+rVV10 search for saddles and their ends in our DFT code, with the learned potential PET-MAD choosing the steps (186 atoms): 1,631 s on 16 vCPUs (AMD EPYC).", "search for the lowest product with the learned potential PET-MAD and D3(BJ) (186 atoms): 744 s on 16 vCPUs (Intel Xeon).", "rev-vdW-DF2 single point of a molecule in our DFT code, with a search for lower electronic states, 2 runs (5 to 27 atoms): 14 to 33 s each on 8 vCPUs (AMD EPYC).", "RPBE single point of a molecule in our DFT code, with a search for lower electronic states, 2 runs (5 to 27 atoms): 10 to 23 s each on 8 vCPUs (AMD EPYC).", "HSE06-D3(BJ) single point of a molecule in our DFT code, with a search for lower electronic states (27 atoms): 14 s on one H200.", "ωB97M-V single point of a molecule in our DFT code, with a search for lower electronic states (27 atoms): 18 s on one H100.", "HSE06-D3(BJ) single point of a molecule in our DFT code, with a search for lower electronic states (5 atoms): 18 s on 8 vCPUs (AMD EPYC).", "ωB97M-V single point of a molecule in our DFT code, with a search for lower electronic states (5 atoms): 42 s on 8 vCPUs (AMD EPYC).", "rev-vdW-DF2 single point in our DFT code, with a search for lower electronic states (159 atoms): 31 s on 16 vCPUs (AMD EPYC).", "RPBE single point in our DFT code, with a search for lower electronic states (159 atoms): 21 s on 16 vCPUs (AMD EPYC).", "HSE06-D3(BJ) single point in our DFT code, with a search for lower electronic states (159 atoms): 18 s on one H200.", "ωB97M-V single point in our DFT code, with a search for lower electronic states (159 atoms): 23 s on one H200.", "rev-vdW-DF2 single points on 4 structures in our DFT code, with a search for lower electronic states (186 atoms): 280 s on 16 vCPUs (AMD EPYC).", "RPBE single points on 4 structures in our DFT code, with a search for lower electronic states (186 atoms): 127 s on 16 vCPUs (AMD EPYC).", "HSE06-D3(BJ) single points on 4 structures in our DFT code, with a search for lower electronic states (186 atoms): 52 s on one H200.", "ωB97M-V single points on 4 structures in our DFT code, with a search for lower electronic states (186 atoms): 99 s on one H200.", "r²SCAN+rVV10 force constants by finite differences in our DFT code, 5 runs (159 to 186 atoms): 237 to 1,032 s each on 16 vCPUs (AMD EPYC).", "r²SCAN+rVV10 force constants by finite differences in our DFT code, 2 runs (5 to 27 atoms): 58 to 579 s each on 8 vCPUs (AMD EPYC).", "single points of a molecule or a capped cluster in HSE06-D3(BJ), ωB97M-V, r²SCAN+rVV10, in a triple-zeta basis, in our DFT code, 7 runs (5 to 34 atoms): 5 to 65 s each on 8 vCPUs (AMD EPYC, Intel Xeon).", "CCSD(T) of a molecule or a capped cluster in a triple-zeta basis, with MP2 in a quadruple-zeta one, in our DFT code, 2 runs (5 to 7 atoms): 7 to 8 s each on 8 vCPUs (AMD EPYC).", "CCSD(T) of a molecule or a capped cluster in a triple-zeta basis, with MP2 in a quadruple-zeta one, in our DFT code (27 atoms): 232 s on 16 vCPUs (AMD EPYC).", "CCSD(T) of a molecule or a capped cluster in a triple-zeta basis, with MP2 in a quadruple-zeta one, in our DFT code, 4 runs (29 to 34 atoms): 163 to 395 s each on 32 vCPUs (AMD EPYC, Intel Xeon)."]}